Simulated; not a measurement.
{"formula": "MgPd2Au", "space_group": "Fm-3m", "property": "plasma frequency and Fermi velocity", "method": {"name": "r²SCAN", "program": "The DFT code and BoltzTraP2 26.3.1", "known_error": "In our tests on 28 metals, its plasma frequencies missed the measured ones by 13% in the median and were mostly too high, most of all in the magnets Fe and FeSn, at 1.7 and 2.6 times the measured."}, "notes": ["BoltzTraP2 interpolated the bands from 120 irreducible k-points. The sums over the Fermi surface are at 300 K, without spin–orbit coupling. The plasma frequency is Drude's, unscreened. All electrons are taken to have one mean free path λ, which isn't calculated. Correlations that make electrons heavier are left out."], "structure": {"cell": {"a": 6.344}, "sites": [["Mg", "4a", 0, 0, 0], ["Pd", "8c", 0.25, 0.25, 0.25], ["Au", "4b", 0.5, 0.5, 0.5]], "relaxed_in": "r²SCAN", "starting_structure": "a calculated one from the Open Quantum Materials Database"}, "values": {"plasma_frequency_eV": 5.39, "rms_fermi_velocity_1e5_m_per_s": 9.54, "resistivity_times_mean_free_path_1e-16_ohm_m2": 16.9}, "ground_state": {"method": "r²SCAN", "program": "dft", "energy_above_hull_meV_per_atom": 40, "magnetic_order": "none"}, "notes_on_the_results": {"notes": ["On their own k-mesh, these sums have 0.20 states per eV and atom at the Fermi level.", "The remaining notes are on the crystal's structure and ground state.", "The crystal lies 40 meV per atom above another structure of this formula, one from OQMD in space group P4/mmm."]}, "run_times": {"this_property": ["r²SCAN single point with band energies, 3 runs (4 atoms, 9×9×9 k-mesh): from 6 s (bands at 56 k-points) to 11 s (bands at 320 k-points) on 4 vCPUs (Intel Xeon), summing to 25 s.", "BoltzTraP2, band interpolation and Boltzmann transport, 2 runs (4 atoms, 3 bands): 7 s (120 irreducible k-points) and 9 s (56 irreducible k-points) on 4 vCPUs (AMD EPYC).", "Together these used 2.7 vCPU-minutes."]}}